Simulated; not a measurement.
{"formula": "MgO", "space_group": "Ibam", "property": "lattice thermal conductivity", "of": {"temperature_K": 600}, "method": {"name": "the phonons' Boltzmann equation with three-phonon, four-phonon and isotope scattering, and wave-like tunnelling between branches, on forces from r²SCAN", "program": "The DFT code, phono3py 4.13 and FourPhonon 1.3, with our own scripts for the force constants", "known_error": "In our test of r²SCAN near 300 K on 44 crystals that are bonded in three dimensions, it lay typically 13% above single crystals' measured values and 50% above polycrystals', and one in ten was off by a factor of 2."}, "notes": ["The conductivity is a mean over directions, for the perfect lattice as it is at 0 K, whether or not that survives to this temperature.", "The force constants were fitted to the forces in 58 randomly displaced supercells, with Born charges found by perturbation theory with r²SCAN.", "The strongest bonds set the cubic forces' share, which says little of a loosely held atom.", "The carriers' medians are weighted by the heat that each mode carries, and that of the free path needn't be the product of the other two. These medians follow whichever modes still carry the heat, so more scattering can raise them.", "The carriers' speed along a direction is only its part that way, and the figures that name no direction are of the mean.", "Branches are counted from the lowest at each wavevector.", "The phonons' mesh has 270 wavevectors, and a listed mode's share of the heat is that of all its equivalent wavevectors together. The modes nearest Γ also stand for the longer waves that the mesh misses, so their shares, and those of the lowest frequencies, depend on the mesh.", "Tunnelling between branches is in the conductivity, and is left out of the shares of the heat and of the medians.", "An element's sites are numbered in the order in which the structure lists them.", "Wavevectors q are in the reciprocal axes of the conventional cell. After ≡ comes the shortest equivalent one.", "The remaining notes are on the crystal's structure and ground state.", "The gap in r²SCAN is typically 20 to 30% too narrow, by our tests."], "structure": {"cell": {"a": 6.083, "b": 21.391, "c": 4.168}, "sites": [["Mg", "8j", 0.165, 0.1282, 0], ["Mg", "8j", 0.1657, 0.2906, 0], ["Mg", "8j", 0.1671, 0.4524, 0], ["O", "8j", 0.1656, 0.8717, 0], ["O", "8j", 0.1658, 0.7094, 0], ["O", "8j", 0.1713, 0.5475, 0]], "relaxed_in": "r²SCAN", "starting_structure": "a calculated one from the Alexandria database"}, "values": {"conductivity_W_per_m_K": 18, "conductivity_by_axis_W_per_m_K": {"a": 11, "b": 12, "c": 31}, "isotopically_pure_conductivity_W_per_m_K": 18, "conductivity_in_100_nm_grains_W_per_m_K": 12, "conductivity_by_axis_within_one_100_nm_grain_W_per_m_K": {"a": 6.6, "b": 7.0, "c": 22}, "frequency_below_which_heat_is_carried_in_100_nm_grains_cm-1": {"50%": 166, "90%": 348}, "percent_of_heat_by_the_lowest_three_branches_in_100_nm_grains": 40, "lattice_thermal_diffusivity_mm2_per_s": 5.3, "isochoric_heat_capacity_MJ_per_m3_K": 3.37, "heat_carriers": {"median_free_path_nm": 32, "median_speed_km_per_s": 5.1, "median_lifetime_ps": 5.7, "percent_of_heat_capacity_that_carries_half_the_heat": 1.2}, "heat_carriers_along_the_best_direction": {"median_speed_km_per_s": 4.8, "median_lifetime_ps": 4.4, "percent_of_heat_capacity_that_carries_half_the_heat": 1.3}, "heat_carriers_along_the_worst_direction": {"median_speed_km_per_s": 3.3, "median_lifetime_ps": 11, "percent_of_heat_capacity_that_carries_half_the_heat": 0.2}, "frequency_below_which_heat_is_carried_cm-1": {"50%": 121, "90%": 302}, "percent_of_heat_by_frequency_cm-1": {"0 to 50": 9, "50 to 100": 33, "100 to 150": 19, "150 to 200": 14, "200 to 250": 9, "250 to 300": 6, "300 to 350": 4, "350 to 400": 2, "over 400": 4}, "percent_of_heat_by_branch": {"1": 19, "2": 29, "3": 9, "4": 5, "5": 7, "6": 5, "7 to 72": 27}, "modes_that_carry_the_most_heat": [{"branch": 2, "at": "q = (0, 1/3, 0)", "equivalent_wavevectors": 2, "frequency_cm-1": 34, "speed_km_per_s": 6.5, "lifetime_ps": 180, "percent_of_heat": 4.7}, {"branch": 2, "at": "q = (1/5, 1/3, 0)", "equivalent_wavevectors": 4, "frequency_cm-1": 74, "speed_km_per_s": 5.9, "lifetime_ps": 41, "percent_of_heat": 4.1}, {"branch": 1, "at": "q = (0, 1/3, 1/9)", "equivalent_wavevectors": 4, "frequency_cm-1": 57, "speed_km_per_s": 5.7, "lifetime_ps": 45, "percent_of_heat": 3.3}, {"branch": 2, "at": "q = (0, 0, 1/9)", "equivalent_wavevectors": 2, "frequency_cm-1": 58, "speed_km_per_s": 6.4, "lifetime_ps": 57, "percent_of_heat": 3.3}, {"branch": 2, "at": "q = (1/5, 0, 0)", "equivalent_wavevectors": 2, "frequency_cm-1": 66, "speed_km_per_s": 5.9, "lifetime_ps": 48, "percent_of_heat": 2.9}, {"branch": 1, "at": "q = (0, 0, 1/9)", "equivalent_wavevectors": 2, "frequency_cm-1": 53, "speed_km_per_s": 5.9, "lifetime_ps": 60, "percent_of_heat": 2.9}, {"branch": 2, "at": "q = (1/5, 0, 1/9)", "equivalent_wavevectors": 4, "frequency_cm-1": 70, "speed_km_per_s": 5.8, "lifetime_ps": 28, "percent_of_heat": 2.3}, {"branch": 2, "at": "q = (0, 2/3, 0)", "equivalent_wavevectors": 2, "frequency_cm-1": 67, "speed_km_per_s": 6.4, "lifetime_ps": 56, "percent_of_heat": 1.6}], "heat_capacity_weighted_anharmonic_linewidth_percent_of_frequency": 1.9, "cubic_forces_at_classical_thermal_displacements_percent_of_harmonic": 21, "four_phonon_percent_of_heat_carrying_phonons_scattering": 10, "tunnelling_percent_of_conductivity": 10}, "ground_state": {"method": "r²SCAN", "program": "dft", "energy_above_hull_meV_per_atom": 91, "magnetic_order": "none"}, "notes_on_the_results": {"notes": ["The conductivity would be 12% higher without four-phonon scattering, and 1% lower in the relaxation-time approximation.", "Our own correction for the longest sound waves, which phono3py's mesh samples poorly, gives 9% of the conductivity.", "The grains' walls are taken to scatter every phonon. The conductivity in grains includes 1.7 W/(m K) of tunnelling, which was calculated again with the walls' scattering added to the modes' widths. The values by axis within one grain include tunnelling.", "Tunnelling isn't calculated again for the mean values without four-phonon scattering and with one isotope of each element, but is held at 1.7 W/(m K).", "By the fitted force constants, the lowest optical mode at Γ is 106 cm⁻¹, with 60% of its kinetic energy on Mg (33% on Mg3 and 18% on Mg1) and 40% on O (24% on O3 and 11% on O1); and the lowest mode of the waves that double the cell, at the zone-boundary point q = (0, 0, 1) ≡ (0, 1, 0), is 53 cm⁻¹, moving the atoms mostly along a, with 60% of its kinetic energy on Mg (36% on Mg3 and 21% on Mg1) and 40% on O (24% on O3 and 14% on O1). A mode can be low because its atoms are heavy, so these shares needn't show which atom is held most loosely.", "A separate calculation of its harmonic spectrum, by frozen waves, found no imaginary mode at its own wavevectors.", "The remaining notes are on the crystal's structure and ground state.", "The crystal lies 91 meV per atom above another structure of this formula, a measured one (COD 9006768) in space group Fm-3m."]}, "run_times": {"this_property": ["Drawing of randomly displaced supercells: 3 s on 4 vCPUs (AMD EPYC).", "r²SCAN single point, 62 runs: from 5 s (120 atoms, 2 k-points) to 36 s (120 atoms, 6 k-points) on 16 vCPUs, summing to 16 min.", "r²SCAN DFPT permittivity and Born charges with their ground state (24 atoms, 36 k-points, further k-points of its own for the field's response): 39 s on 16 vCPUs (Intel Xeon).", "phono3py and FourPhonon, phonon Boltzmann transport with three-phonon scattering and randomly sampled four-phonon processes, after a fit of force constants to given forces (24 atoms, 270 three-phonon q-points): 5.1 min on 16 vCPUs (Intel Xeon).", "Together these used 5.7 vCPU-hours."]}}